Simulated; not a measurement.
{"formula": "AgIn5Se8", "space_group": "P-42m", "property": "refractive index and optical absorption", "method": {"name": "r²SCAN+rVV10 by independent particles, moved to HSE06's gap, without excitons, local fields, phonons or spin–orbit coupling", "program": "dft", "known_error": "In our tests on 54 crystals with direct gaps over 1.2 eV, it missed the refractive index measured below the gap by 3% on average, while Abbe numbers were about a quarter too high, and absorption near the edge was often only half the measured."}, "notes": ["The onsets share the error of HSE06's gap. In our tests on 80 compounds of Cu or Ag, HSE06 missed the measured gap by 0.35 eV on average, and was usually too narrow.", "The remaining notes are on the crystal's structure and ground state.", "A real form can lie above another if it is made at high pressure or temperature. DFT can also misrank two forms, as r²SCAN puts rutile above anatase, and hcp Co above bcc.", "r²SCAN+rVV10 puts Cu's and Ag's filled d levels too high, so such a compound's gap is typically 0.6 to 1.1 eV too narrow, and can close."], "caution": "Some of these results are doubtful; see the notes after them.", "structure": {"cell": {"a": 5.799, "c": 11.761}, "sites": [["Ag", "1a", 0, 0, 0], ["In", "1b", 0.5, 0.5, 0.5], ["In", "4m", 0, 0.5, 0.2453], ["Se", "4n", 0.225, 0.225, 0.3883], ["Se", "4n", 0.2754, 0.2754, 0.8836]], "relaxed_in": "r²SCAN+rVV10", "starting_structure": "a measured one from the Crystallography Open Database"}, "values": {"refractive_index_at_long_wavelengths": 2.67, "electronic_permittivity": 7.14, "refractive_index_at_589_nm": 2.9, "refractive_index_at_589_nm_by_polarisation": {"across c": 2.85, "along c": 2.98}, "birefringence_at_long_wavelengths": 0.034, "birefringence_at_589_nm": 0.134, "abbe_number": null, "onset_of_direct_absorption_at_1_per_μm_eV": 1.3, "onset_above_band_gap_eV": 0.12, "onset_of_direct_absorption_at_10_per_μm_eV": 2.63, "direct_absorption_at_589_nm_per_μm": 4.8, "efficiency_of_an_ideal_solar_cell_0.5_μm_thick_by_direct_absorption_percent": 28.0}, "ground_state": {"method": "r²SCAN+rVV10", "program": "dft", "energy_above_hull_meV_per_atom": 6, "magnetic_order": "none"}, "notes_on_the_results": {"notes": ["Every transition is moved up by 0.51 eV, which makes the least direct gap 1.25 eV, as in HSE06. The band gap in HSE06 is 1.18 eV, and without phonons nothing is absorbed between the two.", "The transition across r²SCAN+rVV10's least direct gap, at Γ, is allowed: its Kane energy 2|p|²/m is 2.63 eV, as a mean over polarisations (3.9 across c and 0.00 along c). That is summed over the 2 transitions within about 0.03 eV of the lowest.", "Some polarisation reaches 1 per μm at 1.27 eV, and at 1.57 eV all of them do, a spread of 0.30 eV. By axis, it is first reached at 1.27 eV across c and 1.57 eV along c.", "Up to 8 eV, the mean ε₂, smoothed, has a peak of 9.6 at 5.3 eV.", "Light of 589 nm lies above the direct gap, so the index there is the real part of a complex one, which we haven't tested and which can change fast with the wavelength. The mean index rises by 0.1874 from 656 to 486 nm, for an Abbe number of 10.1, which doesn't count, since the crystal absorbs at or near those wavelengths.", "Sunlight (AM1.5G) offers 40.8 mA/cm² above the band gap of 1.18 eV, of which a film 500 nm thick on a mirror, with no reflection at its front, absorbs 34.4 by direct transitions. With only the radiative loss of a perfect absorber with that gap, a film's efficiency would be 28.0%.", "The remaining notes are on the crystal's structure and ground state.", "The crystal lies 6 meV per atom above another structure of this formula, one built by analogy with a form of AgIn₅S₈, in space group F-43m."]}, "run_times": {"this_property": ["HSE06 single point with band energies (14 atoms, 75 k-points, bands at 2 k-points): 54 s on 16 vCPUs (AMD EPYC).", "r²SCAN+rVV10 single point with independent-particle optics, 2 runs (14 atoms, 72 k-points): 39 s (1 k-point for the optics, 22 empty bands) and 8.8 min (71 empty bands) on 4 vCPUs (AMD EPYC).", "Together these used 52 vCPU-minutes."]}}